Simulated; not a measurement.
{"formula": "Li3VO4", "space_group": "Pnma", "property": "large polarons", "method": {"name": "r²SCAN, by Fröhlich's model and Feynman's solution of it, from the band masses, the Born charges and the vibrations at Γ", "program": "dft", "known_error": "In our tests on six simple semiconductors and halides, the electrons' coupling lay within 20% of the value that follows from measurements in five (listed by Devreese, arXiv:cond-mat/0004497) and was half of it in CuCl (whose measured phonon we took from memory), and holes, edges of d or f bands and compounds of Pb, Bi or Po weren't tested."}, "notes": ["Masses are in electron masses, at the polar phonons' energy from each band edge, and α is the Fröhlich coupling. The model leaves out short-range forces, which can trap a carrier whatever its α.", "Here k is in the reciprocal vectors of the cell that is given.", "The remaining notes are on the crystal's structure and ground state.", "In a chromate or an alkali metal's vanadate, the gap in r²SCAN can be too wide, as four were by 15 to 23% in our tests."], "caution": "Some of these results are doubtful; see the notes after them.", "values": {"electron_frohlich_coupling": 10.3, "electron_polaron_binding_meV": null, "electron_polaron_mass_m_e": null, "hole_frohlich_coupling": null, "hole_polaron_binding_meV": null, "hole_polaron_mass_m_e": null, "mean_longitudinal_polar_phonon_meV": 85}, "structure": {"cell": {"a": 10.795, "b": 6.294, "c": 5.052}, "sites": [["Li", "4c", 0.079, 0.25, 0.1931], ["Li", "8d", 0.1665, 0.5042, 0.812], ["V", "4c", 0.4141, 0.25, 0.8169], ["O", "4c", 0.0635, 0.25, 0.7942], ["O", "4c", 0.4137, 0.25, 0.157], ["O", "8d", 0.1616, 0.5275, 0.2073]], "relaxed_in": "r²SCAN", "starting_structure": "a calculated one from the Materials Project"}, "ground_state": {"method": "r²SCAN", "program": "dft", "energy_above_hull_meV_per_atom": 5, "magnetic_order": "none"}, "notes_on_the_results": {"notes": ["ε∞ is 3.00 and ε₀ is 6.58, and 1/ε∞ − 1/ε₀, as a mean over directions, is 0.180. The longitudinal polar modes that screen most lie between 58 and 118 meV.", "Electrons, at a point near k = (0.11, 0.27, 0.47): the conductivity mass is 14, and α uses ⟨√m⟩² = 20, over 2 bands. Summed over the polar modes, α is 10.28, and with a mean phonon of 86 meV the length √(ħ/2mω) is 1.5 Å. The polaron is bound by 1210 meV, and its mass is 3700. With the band's anisotropy, the coupling is taken to add to the polaron's mass as α = 11.87 would in a round band. The bands' mixing, which is left out, would make the polaron heavier. By direction and band, the masses run from about 9.3 to 160 or more, so one mass stands for them only roughly. The polaron's binding and mass count as no value, since so strongly coupled a carrier may well trap itself and hop, which a large polaron's model doesn't describe.", "Holes, at Γ: the conductivity mass is 4.9, and α uses ⟨√m⟩² = 7.4. Summed over the polar modes, α is 6.37, and with a mean phonon of 85 meV the length √(ħ/2mω) is 2.5 Å. The polaron is bound by 611 meV, and its mass is 130. With the band's anisotropy, the coupling is taken to add to the polaron's mass as α = 7.76 would in a round band. By direction and band, the masses run from about 2.2 to 16 or more, so one mass stands for them only roughly. The polaron's binding and mass are unsure, since so strongly coupled a carrier may well trap itself and hop, which a large polaron's model doesn't describe. None of these numbers for the holes counts as a value, since in r²SCAN another valley at a point near k = (0, 0.41, 0.44), or a flat stretch of the band, lies within 0.05 eV of their edge, and the model leaves that out.", "The remaining notes are on the crystal's structure and ground state.", "The crystal lies 5 meV per atom above another structure of this formula, a measured one (COD 1528868) in space group Pmn2_1."]}, "run_times": {"this_property": ["r²SCAN DFPT Γ-point phonons, permittivity and Born charges with their ground state (32 atoms, 36 k-points, further k-points of its own for the field's response): 60 s on 16 vCPUs (AMD EPYC).", "r²SCAN single point with band energies, 4 runs (32 atoms, 36 k-points): from 6 s (bands at 14 k-points) to 61 s (bands at 393 k-points) on 16 vCPUs, summing to 82 s.", "r²SCAN single point with band energies (32 atoms, 36 k-points, bands at 1 k-point): 10 s on 4 vCPUs (AMD EPYC).", "Together these used 39 vCPU-minutes."]}}